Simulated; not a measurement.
{"formula": "Ba2Ag3Ga4Al", "space_group": "P-4m2", "property": "plasma frequency and Fermi velocity", "method": {"name": "r²SCAN", "program": "The DFT code and BoltzTraP2 26.3.1", "known_error": "In our tests on 28 metals, its plasma frequencies missed the measured ones by 13% in the median and were mostly too high, most of all in the magnets Fe and FeSn, at 1.7 and 2.6 times the measured."}, "notes": ["BoltzTraP2 interpolated the bands from 550 irreducible k-points. The sums over the Fermi surface are at 300 K, without spin–orbit coupling. The plasma frequency is Drude's, unscreened. All electrons are taken to have one mean free path λ, which isn't calculated. Correlations that make electrons heavier are left out."], "values": {"plasma_frequency_eV": 4.4, "rms_fermi_velocity_1e5_m_per_s": 5.96, "resistivity_times_mean_free_path_1e-16_ohm_m2": 15.9, "lowest_plasma_frequency_eV": 3.17, "highest_plasma_frequency_eV": 4.89, "resistivity_times_mean_free_path_along_best_axis_1e-16_ohm_m2": 12.4, "resistivity_times_mean_free_path_along_worst_axis_1e-16_ohm_m2": 35.3}, "structure": {"cell": {"a": 4.533, "c": 11.302}, "sites": [["Ba", "2g", 0, 0.5, 0.2516], ["Ag", "1a", 0, 0, 0], ["Ag", "2g", 0, 0.5, 0.6284], ["Ga", "1c", 0.5, 0.5, 0.5], ["Ga", "1d", 0, 0, 0.5], ["Ga", "2g", 0, 0.5, 0.8724], ["Al", "1b", 0.5, 0.5, 0]], "relaxed_in": "r²SCAN", "starting_structure": "a calculated one from the Alexandria database"}, "ground_state": {"method": "r²SCAN", "program": "dft", "energy_above_hull_meV_per_atom": 60, "magnetic_order": "none"}, "notes_on_the_results": {"notes": ["The plasma frequency is 4.89 eV in the ab plane and 3.17 along c, with a root mean square of 4.40. On their own k-mesh, these sums have 0.48 states per eV and atom at the Fermi level.", "The resistivity times λ is 12.4 × 10⁻¹⁶ Ω m² in the ab plane and 35.3 along c, with a harmonic mean of 15.9."]}, "run_times": {"this_property": ["r²SCAN single point with band energies (10 atoms, 196 k-points, bands at 42 k-points): 23 s on 4 vCPUs (AMD EPYC).", "r²SCAN single point with band energies, 6 runs (10 atoms, 196 k-points): from 15 s (bands at 234 k-points) to 38 s (bands at 320 k-points) on 16 vCPUs, summing to 2.7 min.", "BoltzTraP2, band interpolation and Boltzmann transport, 4 runs (10 atoms): from 5 s (6 bands, 42 irreducible k-points) to 9 s (7 bands, 550 irreducible k-points) on 4 vCPUs (AMD EPYC), summing to 25 s.", "Together these used 46 vCPU-minutes."]}}